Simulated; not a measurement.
{"formula": "BaZn2In", "space_group": "R3m", "property": "relaxed structure and formation energy", "method": {"name": "r²SCAN", "program": "dft", "known_error": "On alloys and other crystals with few anions or none in our tests, it missed measured formation enthalpies by 0.05 eV per atom and volumes by 1.5% on average. Its competing phases and elements may have used any of our builds. Put on one zero, their energies agreed within 0.13 meV per atom in nine of ten, but about one magnetic run in fifty ended in another state."}, "notes": ["A learned potential took the relaxation's first steps, and DFT finished it. No distortion of lower symmetry was looked for, except any that an order of spins or orbitals brings, so the crystal may be unstable against one.", "The hull is built from a list of measured and predicted phases of these elements, in the same method. Most of those were relaxed by a learned potential and then loosely by DFT, which in a few left the potential's cell as it was.", "The states at the Fermi level are averaged over about 0.1 eV.", "A label such as Zn1 counts that element's sites, in the structure's order.", "The formation energy is relative to bcc Ba, hcp Zn and tetragonal In.", "Our list of phases has no other structure of this formula, so none was compared."], "values": {"formation_energy_eV_per_atom": -0.291, "energy_above_hull_meV_per_atom": 120, "cohesive_energy_eV_per_atom": 2.14, "band_gap_eV": 0.0, "states_at_fermi_level_per_eV_per_atom": 0.67, "unenhanced_sommerfeld_coefficient_mJ_per_K2_per_mol_of_atoms": 1.57, "density_g_per_cm3": 5.82, "volume_Å3_per_atom": 27.32, "magnetic_order": "none", "dimensions_of_bonding": 3, "is_polar": true, "nearest_neighbours_Å": {"Zn–Zn": 2.58, "Zn–In": 2.88, "Ba–In": 3.58}, "neighbours": {"Ba": "3 In at 3.58 Å and 7 Zn (6 at 3.63 and 1 at 3.76 Å)", "Zn1": "3 Zn at 2.58 Å, 3 In at 2.88 Å and 4 Ba (3 at 3.63 and 1 at 3.76 Å)", "Zn2": "3 Zn at 2.58 Å, 3 In at 2.88 Å and 3 Ba at 3.63 Å", "In": "6 Zn at 2.88 Å and 3 Ba at 3.58 Å"}, "lowest_mixture_of_other_formulas": [{"formula": "BaZn5", "space_group": "Cmcm", "share_of_atoms": 0.6, "formation_energy_eV_per_atom": -0.26, "structure_is_from": "the Materials Project"}, {"formula": "BaIn2", "space_group": "Imma", "share_of_atoms": 0.3, "formation_energy_eV_per_atom": -0.655, "structure_is_from": "the Materials Project"}, {"formula": "BaIn", "space_group": "Cmcm", "share_of_atoms": 0.1, "formation_energy_eV_per_atom": -0.579, "structure_is_from": "the Materials Project"}], "energy_above_that_mixture_meV_per_atom": 120}, "structure": {"cell": {"a": 4.469, "c": 18.954}, "sites": [["Ba", "3a", 0, 0, 0], ["Zn", "3a", 0, 0, 0.1984], ["Zn", "3a", 0, 0, 0.5319], ["In", "3a", 0, 0, 0.798]], "relaxed_in": "r²SCAN", "before_relaxation": {"source": "a calculated one from the Alexandria database", "space_group": "R3m", "cell": {"a": 4.544, "c": 18.858}, "sites": [["Ba", "3a", 0, 0, 0], ["Zn", "3a", 0, 0, 0.1998], ["Zn", "3a", 0, 0, 0.5333], ["In", "3a", 0, 0, 0.7977]]}}, "notes_on_the_results": {"notes": ["No lower state came from starting with parallel or opposed spins."]}, "run_times": {"relaxation_and_ground_state": ["The learned potential PET-MAD, first guess at the structure, which DFT may not use (4 atoms): 21 s on 4 vCPUs (AMD EPYC).", "r²SCAN single point, 9 runs: from 6 s (4 atoms, 320 k-points, light settings) to 22 s (8 atoms, 160 k-points, spin-polarised, light settings) on 4 vCPUs (Intel Xeon), summing to 2.0 min.", "r²SCAN single point (8 atoms, 196 k-points, spin-polarised, light settings): 5 s on 16 vCPUs (AMD EPYC).", "r²SCAN relaxation (4 atoms, 392 k-points, 5 steps): 23 s on 4 vCPUs (Intel Xeon).", "r²SCAN relaxation (4 atoms, 2,048 k-points, 5 steps): 9 s on 16 vCPUs (AMD EPYC).", "r²SCAN single point with band energies (4 atoms, 500 k-points, bands at 213 k-points): 22 s on 4 vCPUs (Intel Xeon).", "Together these used 16 vCPU-minutes."]}}